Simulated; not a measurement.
{"formula": "PtS2", "space_group": "R-3m", "property": "one free layer's structure and bands, and the energy to peel it off the crystal", "method": {"name": "r²SCAN+rVV10, with HSE06 for the gap that is marked so", "program": "dft", "known_error": "In our tests its exfoliation energies lay within the wide scatter of measurements for three crystals and 35% under the one measurement for a fourth, the gaps of 11 monolayers were on average a fifth narrower than tunnelling spectra give on a substrate (which itself narrows them), and the ionisation energies of three dichalcogenides were within 0.15 eV of the usual values on a substrate, so that with the narrow gaps their affinities came out 0.4 to 0.6 eV too large, while wide-gap BN's ionisation energy was 1.5 eV too small. Those tests were all without HSE06."}, "notes": ["The layer's other figures leave out spin–orbit coupling.", "The shortest contact between the crystal's layers is S–S.", "The layer was relaxed with about 14 Å of vacuum between its images, keeping its symmetry, and wasn't tested for distortions or unstable vibrations. Its cell is converged to about 0.3% by its stress, with any steps made between relaxations in fixed cells.", "The space group and the ground state are the bulk crystal's, as are the sizes of the errors in the later notes, though their warnings about the method hold for the layer too.", "The remaining notes are on the crystal's structure and ground state.", "The gap in r²SCAN+rVV10 is typically 20 to 30% too narrow, by our tests."], "caution": "Some of these results are doubtful; see the notes after them.", "structure": {"free_layer": {"layer_group_in_its_standard_setting": "p-3m1", "cell": {"a": 3.523, "b": 3.523, "gamma": 120.0}, "columns": ["element", "x", "y", "height_Å"], "atoms": [["Pt", 0.0, 0.0, 0.0], ["S", 0.3333, 0.6667, -1.246], ["S", 0.6667, 0.3333, 1.246]], "relaxed_in": "r²SCAN+rVV10"}, "bulk_crystal": {"cell": {"a": 3.529, "c": 16.569}, "sites": [["Pt", "3a", 0, 0, 0], ["S", "6c", 0, 0, 0.2583]], "relaxed_in": "r²SCAN+rVV10", "starting_structure": "a calculated one from the Open Quantum Materials Database"}}, "values": {"exfoliation_energy_meV_per_Å2": 19.4, "exfoliation_energy_meV_per_atom": 70, "exfoliation_energy_from_a_better_stacking_meV_per_Å2": 21.5, "layer_band_gap_eV": 2.06, "layer_gap_is_direct": false, "layer_least_direct_gap_eV": 2.19, "layer_valence_top_at": "a point 0.5 of the way from Γ to K", "layer_conduction_bottom_at": "a point 0.5 of the way from Γ to M", "layer_band_gap_hse06_eV": 2.7, "layer_band_gap_with_spin_orbit_eV": 2.01, "layer_ionisation_energy_eV": 6.68, "layer_electron_affinity_eV": 4.62, "layer_magnetic_order": "none", "layer_thickness_between_outermost_nuclei_Å": 2.49, "layer_strain_when_freed_percent": -0.2, "layer_spacing_in_the_crystal_Å": 5.52, "shortest_contact_between_layers_Å": 3.66}, "ground_state": {"method": "r²SCAN+rVV10", "program": "dft", "energy_above_hull_meV_per_atom": 9, "magnetic_order": "none"}, "notes_on_the_results": {"notes": ["By an estimate from runs of rigid layers, the crystal would gain 2.1 meV/Å² by sliding its layers to another stacking.", "Where the edges lie is less sure than the gap, since other valleys may come close.", "In HSE06, by the DFT code, at the same positions and without spin–orbit coupling, the layer's gap is 2.70 eV, indirect by 0.17 eV. The crystal's gap in HSE06 is 1.76 eV.", "In the DFT code's r²SCAN+rVV10, the layer's gap is 2.01 eV with spin–orbit coupling and 2.06 eV without.", "The remaining notes are on the crystal's structure and ground state.", "The crystal lies 9 meV per atom above another structure of this formula, a measured one (COD 1541044) in space group P-3m1."]}, "run_times": {"this_property": ["r²SCAN+rVV10 single point, 8 runs (3 atoms): from 4 s to 8 s (both of those: 245 k-points) on 4 vCPUs (AMD EPYC), summing to 46 s.", "r²SCAN+rVV10 relaxation in a fixed cell, 3 runs (3 atoms, 49 k-points, cell with vacuum): from 6 s (2 steps) to 7 s (4 steps) on 4 vCPUs (AMD EPYC), summing to 19 s.", "r²SCAN+rVV10 single point with band energies, 8 runs (3 atoms, 49 k-points, cell with vacuum): from 6 s (bands at 6 k-points) to 8 s (bands at 40 k-points) on 4 vCPUs (AMD EPYC), summing to 54 s.", "HSE06 single point with band energies, 3 runs (3 atoms): from 11 s (256 k-points, bands at 4 k-points) to 15 s (98 k-points, bands at 7 k-points, cell with vacuum) on 16 vCPUs (AMD EPYC), summing to 37 s.", "r²SCAN+rVV10+SOC single point with band energies (3 atoms, 36 k-points, bands at 14 k-points, cell with vacuum): 12 s on 4 vCPUs (AMD EPYC).", "Together these used 19 vCPU-minutes."]}}